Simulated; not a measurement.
{"title": "Diffusion of Cr through ZrSi₂, by Zr vacancies", "series": ["Cr in silicides, on a metal's site", "Guests in ZrSi₂, on the Zr site"], "method": "Plane-wave PAW DFT in our DFT code, in a neutral periodic cell of the ideal crystal, of fixed size, at 0 K, with no zero-point energy or spin–orbit coupling. The learned potential PET-MAD-S 1.6 proposed starting structures, and gives none of the values. r²SCAN relaxed them with quicker settings: a 2×2×2 k-mesh, a smearing of 0.2 eV, coarser grids, larger cores for a host's late metals, and plane waves that fade out around 390 eV. r²SCAN's energies are single points at those structures, on a 5×5×5 mesh (interpolated from a coarser one) with that cutoff at 510 eV and a search for lower electronic and magnetic states, and are extrapolated from a smearing of 0.1 eV to none. PBEsol, RPBE and optB86b-vdW gave single points on the coarse mesh, with spin only where r²SCAN has moments and with those structures stretched to each one's own lattice, and take r²SCAN's correction for the mesh.", "search": "The potential found 34 forms and tried 169 paths between them. r²SCAN then made 28 relaxations, screened the saddles that could matter by single points, and made 24 climbing-image elastic bands, from bent starts. No saddle's vibrations were calculated. The search allows one vacancy, within 6.6 Å of the guest, and at most one host atom on a wrong site, so it leaves out clusters of vacancies. This is diffusion through the perfect lattice, while in a real film grain boundaries are often much faster.", "definitions": "The migration barrier is the highest saddle of the lowest path found on which the guest can travel without end, over the defect's lowest form. The pair has to travel as a whole, so the vacancy must also get round the guest, or leave it and come back. A binding energy is positive where the two attract. The activation energies are the highest saddle over the lone guest on its site, with and without the cost of making the vacancy, and hold at low temperature while few guests are paired. But where a vacancy costs less than the binding energy, most guests on these sites are paired in equilibrium, so the one with equilibrium vacancies counts from the pair, and equals the migration barrier. Clusters aren't allowed for. A guest that prefers another sort of site has to pay that difference too. A removed host atom goes to a reservoir at either of two limits. Each is where the host meets that pure element (hexagonal close-packed Zr; diamond-cubic Si) or, if that comes first, where the other element's vacancies cost nothing. Each method has its own limits, which are named as in r²SCAN. These are outer bounds, which ignore antisites, the host's other compounds and any that the guest would form. A relaxation volume is by how much the defect would swell the crystal at a fixed shape (which the bulk modulus also assumes), and directions are on the conventional cell's three axes.", "known_errors": "Against measurements, the main method's activation energies with equilibrium vacancies, taken at a pure element's chemical potential or midway between the two and not at these records' narrower limits, were 51% off on average (2.25 eV, and at worst 101% too high, for Mo in MoSi₂) for 10 cases in TiC, ZrC, NbC, NiAl, MoSi₂, TiSi₂, CoSi₂ and TiN, and 9 were too high. That misses our mark for the values. The other functionals erred alike. The cell's size and the search's limits explain a part. The rest, which wasn't tested, is probably that real samples are off stoichiometry, and diffuse by clusters of defects or along boundaries. So diffusion in a real film may be many decades faster. The barrier wasn't checked apart from the other terms. In tests, a final mesh 1.6 times as dense moved 9 barriers by 0.01 eV on average (0.4% of their size, and 0.03 eV at most), and 21 vacancies' formation energies by 0.03 eV on average (1.4% of their size, and 0.13 eV at most). Cells of twice the size moved 14 barriers by 0.09 eV on average (3.0% of their size, and 0.39 eV at most), and 12 vacancies' formation energies by 0.07 eV on average (2.3% of their size, and 0.29 eV at most). VASP in our DFT code's place moved 7 barriers by 0.01 eV on average (0.3% of their size, and 0.02 eV at most), and 4 vacancies' formation energies by 0.01 eV on average (0.3% of their size, and 0.02 eV at most). The search can miss a lower path or form. Of 53 routes that a test searched again, twice as hard and with other potentials, 4 ended with a saddle or a resting form over 0.1 eV lower, and 2 with one that much higher, by up to 23% of the barrier. Binding energies are less sure in proportion. The denser mesh moved 7 of them by 0.03 eV on average (9% of their size, and 0.06 eV at most), and the larger cells moved 10 by 0.04 eV (10%, and 0.14 eV at most).", "doubts": ["Some of these results are doubtful; see the notes after them."], "host": {"name": "ZrSi₂", "structure": "ZrSi₂ type (C49)", "space_group": "Cmcm (63)", "r²SCAN lattice constants, Å": [3.688, 14.868, 3.666], "r²SCAN bulk modulus, GPa": 133, "supercell": "120 sites, at least 13.93 Å from their images", "formation energy, eV per atom": {"r²SCAN": -0.66, "PBEsol": -0.76, "RPBE": -0.63, "optB86b-vdW": -0.67}, "r²SCAN mean Bader charges, e": {"Zr": 1.44, "Si": -0.72}, "r²SCAN chemical potentials, in eV from the pure elements'": {"Zr-rich (where Si vacancies cost nothing)": {"Zr": -0.4, "Si": -0.79}, "Si-rich": {"Zr": -1.99, "Si": 0.0}}}, "values": {"migration barrier, eV": {"r²SCAN": 4.05, "PBEsol": 4.31, "RPBE": 3.88, "optB86b-vdW": 4.05}, "vacancy's formation energy, eV": {"against pure Zr": {"r²SCAN": 3.59, "PBEsol": 3.58, "RPBE": 3.28, "optB86b-vdW": 3.44}, "Zr-rich (where Si vacancies cost nothing)": {"r²SCAN": 3.19, "PBEsol": 3.58, "RPBE": 3.05, "optB86b-vdW": 3.44}, "Si-rich": {"r²SCAN": 1.61, "PBEsol": 1.3, "RPBE": 1.39, "optB86b-vdW": 1.43}}, "activation energy with equilibrium vacancies, eV": {"Zr-rich (where Si vacancies cost nothing)": {"r²SCAN": 7.18, "PBEsol": 7.64, "RPBE": 6.79, "optB86b-vdW": 7.31}, "Si-rich": {"r²SCAN": 5.59, "PBEsol": 5.36, "RPBE": 5.13, "optB86b-vdW": 5.3}}, "binding energy of the lowest pair, eV": {"r²SCAN": 0.06, "PBEsol": 0.24, "RPBE": 0.14, "optB86b-vdW": 0.19}, "activation energy at a fixed concentration of vacancies, eV": {"r²SCAN": 3.99, "PBEsol": 4.06, "RPBE": 3.73, "optB86b-vdW": 3.87}, "r²SCAN binding energy of a pair 6.34 Å apart, partly with the quicker settings, eV": -0.22, "the path's highest hop that moves the guest": {"in which": "the guest moves 2.81 Å", "its top over the lowest pair, eV": {"r²SCAN": 2.95, "PBEsol": 3.24, "RPBE": 2.82, "optB86b-vdW": 3.02}}, "directions": "That barrier is for travel along [1 0 0] or any equivalent. A vacancy that goes further than 6.6 Å from the guest wasn't tried, and might open more directions at that barrier.", "migration barrier within the (0 1 0) plane or any equivalent (an upper bound), eV": {"r²SCAN": 4.15, "PBEsol": 4.56, "RPBE": 4.02, "optB86b-vdW": 4.23}, "migration barrier in all three dimensions (an upper bound), eV": {"r²SCAN": 5.27, "PBEsol": 5.61, "RPBE": 5.1, "optB86b-vdW": 5.47}, "agreement": "r²SCAN, PBEsol, RPBE and optB86b-vdW put the migration barrier from 3.88 to 4.31 eV, a spread of 11% of r²SCAN's value."}, "rates": {"about": "Each is log₁₀ of a rate in s⁻¹, as ν exp(−E/kT) with that functional's energy. ν is 6.3 THz, the frequency in a sine-shaped well of the limiting hop's r²SCAN height, length and mass. That leaves out the entropy and the number of equivalent hops, which can add two or more decades, and an error of 0.1 eV is 0.75 decades at 400 °C.", "one pair's passages over the highest saddle": {"100 °C": {"r²SCAN": -41.9, "PBEsol": -45.4, "RPBE": -39.6, "optB86b-vdW": -41.9}, "400 °C": {"r²SCAN": -17.5, "PBEsol": -19.5, "RPBE": -16.2, "optB86b-vdW": -17.5}, "800 °C": {"r²SCAN": -6.2, "PBEsol": -7.4, "RPBE": -5.4, "optB86b-vdW": -6.2}}}, "the lowest form, in r²SCAN": {"form": "The guest is on a site of Zr, 0.18 Å from its centre. Empty site: Zr (3.6 Å from the guest).", "guest's nearest atoms' distances, Å": {"Si": [2.55, 2.55, 2.59, 2.65, 2.65, 2.68, 2.7, 2.7, 2.99, 2.99]}, "guest's Bader charge, e": 0.73, "guest's Bader volume, Å³": 11.5, "guest's moment, μB": 2.55, "relaxation volume, Å³": -17.1, "guest's moment in the other methods, μB": {"PBEsol": 1.39, "RPBE": 1.95, "optB86b-vdW": 1.65}, "atoms around the guest (x y z from it, Å)": "Si 1.61 0.76 1.82; Si -1.61 0.76 1.82; Si 0.00 -1.84 1.82; Si -1.81 -1.93 -0.05; Si 1.82 -1.93 -0.05; Si 0.00 -1.94 -1.85; Si 1.77 0.90 -1.83; Si -1.77 0.91 -1.83; Si 1.81 2.38 0.01; Si -1.81 2.38 0.01"}, "the highest saddle, in r²SCAN": {"on a hop in which": "an atom of Zr moves 2.13 Å and an atom of Si moves 1.2 Å", "guest's nearest atoms' distances, Å": {"Si": [2.31, 2.34, 2.45, 2.65, 2.74, 2.77, 2.8, 2.83, 2.96]}, "guest's Bader charge, e": 0.58, "guest's Bader volume, Å³": 11.5, "guest's moment, μB": 2.49, "relaxation volume, Å³": -0.9, "guest's moment in the other methods, μB": {"PBEsol": 1.13, "RPBE": 1.83, "optB86b-vdW": 1.48}, "atoms around the guest (x y z from it, Å)": "Si 0.45 -1.53 -1.66; Si -1.77 0.49 1.46; Si 1.97 0.42 1.40; Si -1.69 2.00 -0.43; Si -1.58 0.40 -2.20; Si 0.17 -2.37 1.42; Si 1.96 1.96 -0.43; Si -1.56 -2.31 -0.45; Si 1.90 0.43 -2.23; Zr 0.14 2.81 1.41; Zr 0.14 -0.30 3.28"}, "path": {"about": "Energies here are r²SCAN's with the quicker settings, over form A, which is the lowest with the final ones. These hops can be repeated without end, and each round advances the guest by 1.84 Å along [1 0 0] on average.", "forms": {"A": {"energy, eV": 0.0, "form": "The guest is on a site of Zr, 0.18 Å from its centre. Empty site: Zr (3.6 Å from the guest)."}, "B": {"energy, eV": 0.19, "form": "The guest is on a site of Zr, 0.21 Å from its centre. Empty site: Zr (4.8 Å from the guest)."}, "C": {"energy, eV": 3.86, "form": "The guest is on a site of Zr, 0.65 Å from its centre. Empty or shared sites: Si (3.5 Å from the guest), Zr (5.6 Å from the guest), Zr (5.6 Å from the guest). An atom of Si lies off the sites, 2.28 Å from the guest. An atom of Zr (4.8 Å from the guest) lies off the sites, 2.51 Å from an atom of Si."}, "D": {"energy, eV": 1.67, "form": "The guest lies off the sites, 2.0 Å from the nearest. Empty sites: Zr (2.9 Å from the guest), Zr (2.9 Å from the guest)."}}, "hops": [{"from": "B", "to": "C", "in which": "an atom of Zr moves 2.13 Å and an atom of Si moves 1.2 Å", "top, eV": 3.98}, {"from": "C", "to": "B", "in which": "an atom of Zr moves 2.13 Å and an atom of Si moves 1.2 Å", "top, eV": 3.98}, {"from": "B", "to": "D", "in which": "the guest moves 2.74 Å", "top, eV": 2.67}, {"from": "D", "to": "B", "in which": "the guest moves 2.81 Å", "top, eV": 2.89}]}, "notes_on_the_results": {"doubts": ["In r²SCAN the guest and a vacancy on the Zr sites still repel by 0.22 eV when 6.34 Å apart. If that comes from the cell's size, that site's solution, binding and activation energies are off by up to as much.", "A host atom's hop limits the path, and atoms can take wrong sites well under its top. Cycles with two host atoms on wrong sites weren't tried, so the barrier is an upper bound."]}, "run_times": ["r²SCAN relaxation of the perfect supercell, in our DFT code (120 atoms): 83 s on 16 vCPUs (AMD EPYC).", "r²SCAN single points at the full cutoff, on the fine mesh with a search for lower electronic states, and on the coarse mesh, in our DFT code, 10 runs (119 to 120 atoms): 28 to 56 s each on one H100.", "single points in PBEsol, RPBE, optB86b-vdW, in our DFT code, 4 runs (119 to 120 atoms): 10 to 149 s each on one H100.", "relaxations of a reference crystal or molecule in each functional, in our DFT code, 8 runs (2 to 8 atoms): 6 to 105 s each on 8 vCPUs (AMD EPYC, AMD EPYC 9755).", "a search for forms and paths with the learned potential PET-MAD-S 1.6, which only proposes structures (119 atoms): 2,508 s on 8 vCPUs (Intel Xeon).", "a stretch of the search for the lowest path, which is many r²SCAN relaxations and elastic bands, in our DFT code (119 atoms): 1,535 s on one H100.", "a search for single sites' forms with the learned potential PET-MAD-S 1.6, which only proposes structures, 2 runs (119 to 120 atoms): 108 to 249 s each on 4 vCPUs (AMD EPYC, Intel Xeon).", "r²SCAN relaxations of one site, in our DFT code, 2 runs (119 to 120 atoms): 306 to 412 s each on 8 vCPUs (AMD EPYC, AMD EPYC 9755)."]}